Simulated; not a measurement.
{"title": "SiH₂Cl₂(g) → SiH₂Cl* + Cl*, at two bonded surface atoms (bare Al and bare N) on AlN(11-20)", "sort": "dissociative adsorption", "process": "epitaxy on AlN from the vapour, or its doping, pretreatment or contamination", "equation": "SiH₂Cl₂(g) → SiH₂Cl* + Cl*", "surface": "AlN(11-20): the unreconstructed a-plane. It is clean. The site is two bonded surface atoms (Al and N), which are bare. In the equation, * marks a group on the surface.", "molecules": ["dichlorosilane"], "series": [{"series": "dissociative adsorption, as the reaction changes (crystal: AlN; face: (11-20); cover of the other sites: none; at two bonded surface atoms (bare Al and bare N))", "what_changes": "the reaction", "here": "SiH₂Cl₂(g) → SiH₂Cl* + Cl*"}, {"series": "dissociative adsorption, as the crystal changes (reaction: SiH₂Cl₂(g) → SiH₂Cl* + Cl*; face: (11-20); cover of the other sites: none; site: two bonded surface atoms)", "what_changes": "the crystal", "here": "AlN, at two bonded surface atoms (bare Al and bare N)"}, {"series": "dissociative adsorption, as the face changes (reaction: SiH₂Cl₂(g) → SiH₂Cl* + Cl*; crystal: AlN; cover of the other sites: none)", "what_changes": "the face", "here": "(11-20), at two bonded surface atoms (bare Al and bare N)"}], "method": {"slab": "The slab has 5 atomic layers, and was built at the bulk's r²SCAN+rVV10 lattice constants. Its lowest layer is held, as is the underside's ending of H. The top's reconstruction and cover were chosen, and weren't tested against others. For this record DFT relaxed all but the 32 held atoms of the slab's 96 (Al₄₀N₄₀H₁₆), in a periodic cell of 10.75 by 9.95 Å at 90° (1.07 nm²) that is 25 Å high. Any DFT that went into making the slab beforehand, as for its lattice constants, was done in our DFT code, another plane-wave PAW code.", "dft": "Plane-wave PAW DFT in VASP 6.6.1, with a cutoff of 500 eV, a 2×2 mesh of k-points shifted from Γ by 0.5 and 0.5 of a step, Gaussian smearing of 0.02 eV and a dipole correction. Each gas is one molecule in a box, at the same cutoff. The PAW datasets are VASP's Al, Cl_h, H_GW, N_GW_new and Si, whose projectors are applied in real space on slabs. Structures were converged on r²SCAN+rVV10's own forces, to 0.03 eV/Å unless a doubt says otherwise, by our optimiser, in which a learned potential only chooses the next point. Each energy is then a single point from a fresh start, with its total moment held at a whole number. Where a closed shell on a slab had orbitals that polarise easily, or a narrow gap, a start with opposed moments was tried too, and a triplet if that won, if the gap was narrow or, in r²SCAN+rVV10, if one atom had filled and empty levels close together. A molecule with a small gap was tried at other total moments. Other methods began from r²SCAN+rVV10's moments, and on a slab kept an open shell's total. The lowest state is given, and that search can miss a lower one. The values in HSE06-D3(BJ), rev-vdW-DF2 and RPBE are such single points on r²SCAN+rVV10's structures, and not those methods' own minima or saddles. RPBE has no dispersion term, so can put a state that dispersion binds, as it does a large adsorbed molecule, far too high. Short launches in RPBE start each run, seed its spins, and print the charges of r²SCAN+rVV10's orbitals, which they then hold still. Their energies and forces, of which VASP can warn, aren't used.", "search": "Paths were searched with the potential PET-MAD (PET-MAD-S 1.6, learned from r²SCAN without spin), with D3(BJ) added. From 2 choices of reacting atoms it relaxed 80 poses with the bonds half made, tried to climb from 16 of them to saddles, and drove the bonds from 10 other starts, and found 10 paths, repeats included. The choices were of these sorts: SiH₂Cl goes to the Al atom and Cl to the N atom; SiH₂Cl goes to the N atom and Cl to the Al atom. One of the lowest paths was then tried in DFT. A lower path, or another reaction altogether, may exist. Any barrier between the gas and the path's start wasn't searched for in DFT.", "zero_point_terms": "They are harmonic, from the vibrations of 11 atoms at and around the reacting bonds, with all the others held. Each is for r²SCAN+rVV10's own states, and needn't suit a method whose value is between others. DFT's are from central differences of 0.03 Å, which soften the turning of an X–H, so that a free H₂'s or HF's reads up to about 200i cm⁻¹. "}, "known_errors": ["This sort of step missed our check against measurements. Against 3 measured activation energies of hydrides' and HCl's sticking on Si(001) and Ge(001), with zero-point terms added and the lowest of our mechanisms for each, r²SCAN+rVV10 was off by 0.33 eV on average (98% of their mean size), and too low in each. On the same structures the error was 0.26 eV (77%) in HSE06-D3(BJ), 0.21 eV (62%) in rev-vdW-DF2, 0.19 eV (57%) in RPBE. An apparent activation energy of sticking is only a rough measure of the saddle's energy from the gas. These checks, and any counts of repeated searches, are from calculations in our DFT code, another code. On our DFT code's structures for 81 cases, VASP's barriers and energies differed from that code's by a mean 0.016 eV in r²SCAN+rVV10 (1.4% of their mean size), by 0.009 eV or less in HSE06-D3(BJ) and RPBE (under 1%), and by 0.031 eV in rev-vdW-DF2 (3%). In the 38 quickest of 64 cases that were repeated whole, r²SCAN+rVV10's values differed by a median 0.013 eV (1%). But three of those searches ended with another path or site, and had values up to fourfold, or 1.5 eV, apart.", "In 94 random steps of this kind, a second search with two to four times the tries found a path more than 0.1 eV lower, or one with no barrier, in 6, where barriers averaged 1.0 eV. Six slower ones hadn't ended, and neither search can find a mechanism that wasn't among its routes.", "In our DFT code, a finer k-mesh moved barriers and reaction energies by under 0.01 eV on average (under 1%), and by 0.17 eV at most.", "Energies are electronic ones, extrapolated to no smearing, with no zero-point, thermal or entropy terms and no spin–orbit coupling. They hold for this slab and coverage, and the slab's size wasn't varied for this case."], "reacting_bonds": {"site_and_mechanism": "SiH₂Cl goes to the N atom and Cl to the Al atom", "bonds_to_form": ["Si97–N7", "Cl98–Al10"], "bonds_to_break": ["Si97–Cl98"]}, "outcome": "No barrier was found along this path. DFT followed it downhill to the reacted state. It starts 0.34 eV below the reactants apart, with the gas's nearest atom 3.2 Å from one of the surface's. The gas can also stay whole, as the adsorbed complex, and the barrier from that is unknown.", "values": [{"quantity": "barrier from the path's start to its end", "definition": "No saddle was found, in r²SCAN+rVV10. The other methods didn't test that.", "eV": {"r²SCAN+rVV10": 0.0}}, {"quantity": "adsorption energy", "definition": "The energy of the adsorbed complex less that of the reactants apart. It's negative where the gas binds, before it reacts. Only places near the reacting sites were searched.", "eV": {"r²SCAN+rVV10": -2.63, "HSE06-D3(BJ)": -2.85, "rev-vdW-DF2": -2.41, "RPBE": -1.32}, "agreement": "The slab's 3 methods with dispersion agree on the sign, and span 0.44 eV, or 17% of r²SCAN+rVV10's value. RPBE, without dispersion, has the same sign as r²SCAN+rVV10.", "zero_point_term_to_add_eV": {"r²SCAN+rVV10": 0.04}}, {"quantity": "reaction energy", "definition": "The energy of the path's end less that of the reactants apart. It's negative where the step releases energy. The product is the minimum in which this path ends, and may not be the lowest.", "eV": {"r²SCAN+rVV10": -3.03, "HSE06-D3(BJ)": -3.25, "rev-vdW-DF2": -2.78, "RPBE": -1.66}, "agreement": "The slab's 3 methods with dispersion agree on the sign, and span 0.47 eV, or 16% of r²SCAN+rVV10's value. RPBE, without dispersion, has the same sign as r²SCAN+rVV10.", "zero_point_term_to_add_eV": {"r²SCAN+rVV10": 0.03}}], "notes": ["HSE06-D3(BJ)'s exact exchange is on VASP's coarser grid (PRECFOCK = Fast). "], "states": {"about": "All of these are r²SCAN+rVV10's, unless a key names another method. An atom's number is its place in the cell, and a bonded neighbour is any atom within about 1.3 times the sum of the covalent radii, which at a saddle can be a mere contact. Energies count from the surface before the step, with any arriving gas far away. Stiff vibrations are the harmonic ones above 1300 cm⁻¹, of the atoms around the reacting bonds alone. A slab's gap and edges are those of the whole thin slab at its k-points, surface states and underside included, so they aren't the material's own. Those points omit Γ, so they can overstate even the slab's gap, and serve only to compare states. Where a molecule has no bound empty level, its LUMO is a state of its box. The dipole is the whole cell's, and is positive where its positive end is on top. Bader's charges are from VASP's smooth valence density, in basins that critic2 found, and in tests lay up to 0.23 e from those of our DFT code (about 6% of Si's, and 10% of H's). ", "in_order": [{"state": "the surface before the step", "is": "a minimum", "bonded_neighbours_Å": {"N7": "Al5 1.78, Al10 1.79, Al25 1.85", "Al10": "N12 1.78, N7 1.79, N24 1.85"}, "bader_charges_e": {"N7": -2.34, "Al10": 2.34}, "gap_eV": {"r²SCAN+rVV10": 4.03, "HSE06-D3(BJ)": 4.75}, "band_edges_from_the_vacuum_eV": {"r²SCAN+rVV10": {"highest_filled": -6.06, "lowest_empty": -2.03}, "HSE06-D3(BJ)": {"highest_filled": -6.55, "lowest_empty": -1.8}}, "dipole_e_Å": 0.78}, {"state": "the arriving gas", "is": "a molecule of SiH₂Cl₂", "lengths_Å": {"Si97–Cl98": 2.04}, "stiff_vibrations_per_cm": [2264, 2277], "bonded_neighbours_Å": {"Si97": "H101 1.47, H100 1.47, Cl99 2.04, Cl98 2.04", "Cl98": "Si97 2.04"}, "bader_charges_e": {"Si97": 2.76, "Cl98": -0.76}, "homo_lumo_gap_eV": {"r²SCAN+rVV10": 7.41, "HSE06-D3(BJ)": 8.05}}, {"state": "the adsorbed complex", "is": "a minimum off the path, the lowest that was found with the gas whole, which may lie at another site", "energy_eV": -2.63, "lengths_Å": {"Si97–Cl98": 2.05, "Si97–N8": 1.72, "Cl99–Al14": 2.28}, "stiff_vibrations_per_cm": [1405, 1499, 2053], "bonded_neighbours_Å": {"N8": "Si97 1.72, Al9 1.86, Al6 1.94, Al26 1.95", "Al14": "N16 1.81, N11 1.83, N28 1.92, Cl99 2.28", "Si97": "H101 1.50, H100 1.67, N8 1.72, Cl98 2.05, Cl99 2.40, Al6 2.60", "Cl98": "Si97 2.05", "Cl99": "Al14 2.28, Si97 2.40"}, "bader_charges_e": {"N8": -2.39, "Al14": 2.4, "Si97": 2.83, "Cl98": -0.74, "Cl99": -0.8, "sum over the atoms from the gas": -0.13}, "gap_eV": {"r²SCAN+rVV10": 3.8, "HSE06-D3(BJ)": 4.57}, "dipole_e_Å": 0.63, "other_bonds_since_the_reactants": "Al6–H100, N8–Si97 and Al14–Cl99 formed"}, {"state": "the path's start", "is": "no minimum, but the point from which DFT's free relaxation began, as the potential's search placed it", "energy_eV": -0.34, "lengths_Å": {"Si97–N7": 3.62, "Cl98–Al10": 3.75, "Si97–Cl98": 2.04}}, {"state": "the path's end", "is": "a minimum", "energy_eV": -3.03, "lengths_Å": {"Si97–N7": 1.7, "Cl98–Al10": 2.15, "Si97–Cl98": 3.42}, "stiff_vibrations_per_cm": [2052, 2289], "bonded_neighbours_Å": {"N7": "Si97 1.70, Al5 1.93, Al25 1.94, Al10 2.00", "Al10": "N12 1.81, N24 1.90, N7 2.00, Cl98 2.15", "Si97": "H100 1.47, H101 1.51, N7 1.70, Cl99 2.12", "Cl98": "Al10 2.15"}, "bader_charges_e": {"N7": -2.38, "Al10": 2.41, "Si97": 2.79, "Cl98": -0.83, "sum over the atoms from the gas": -0.15}, "gap_eV": {"r²SCAN+rVV10": 3.5, "HSE06-D3(BJ)": 4.31}, "dipole_e_Å": 0.69, "other_bonds_since_the_reactants": "Al5–Cl99 formed"}]}, "structures": {"about": "Positions in Å of the reacting groups and the atoms that hold them, with the vacuum along +z. The slab is periodic in its plane, so two bonded atoms may be printed a cell apart. The minima and saddles are r²SCAN+rVV10's.", "the path's start": "Al5 4.63 2.59 13.32; N7 4.46 4.36 13.50; Al10 6.11 5.07 13.34; N12 6.27 6.84 13.49; N24 7.16 4.39 11.97; Al25 3.57 4.98 12.00; Si97 3.67 5.11 16.95; Cl98 5.54 4.29 16.96; Cl99 3.18 5.66 18.86; H100 3.68 6.32 16.12; H101 2.69 4.10 16.52", "the path's end": "Al5 4.61 2.43 13.40; N7 4.43 4.35 13.54; Al10 6.30 5.05 13.59; N12 6.22 6.85 13.45; N24 7.14 4.39 12.02; Al25 3.56 5.00 11.93; Si97 3.56 4.40 15.00; Cl98 6.94 4.41 15.55; Cl99 3.66 2.38 15.62; H100 3.98 5.29 16.10; H101 2.07 4.57 14.83"}, "run_times": ["relaxations with the learned potential PET-MAD and D3(BJ) (96 atoms): 29 s on 8 vCPUs (Intel Xeon).", "search for the step's paths with the learned potential PET-MAD and D3(BJ) (101 atoms): 766 s on 16 vCPUs (AMD EPYC).", "r²SCAN+rVV10 relaxation in VASP, with the learned potential PET-MAD choosing the steps, 2 runs (96 to 101 atoms): 306 to 344 s each on 32 vCPUs (AMD EPYC).", "r²SCAN+rVV10 single point in VASP, after a rough start in RPBE, 4 runs (96 to 101 atoms): 225 to 827 s each on 32 vCPUs (AMD EPYC, Intel Xeon).", "r²SCAN+rVV10 relaxation of a molecule in VASP, with the learned potential PET-MAD choosing the steps (5 atoms): 102 s on 8 vCPUs (AMD EPYC).", "r²SCAN+rVV10 single point of a molecule in VASP, after a rough start in RPBE (5 atoms): 133 s on 8 vCPUs (AMD EPYC).", "r²SCAN+rVV10 search for saddles and their ends in VASP, with the learned potential PET-MAD choosing the steps (101 atoms): 2,376 s on 32 vCPUs (Intel Xeon).", "rev-vdW-DF2 single point of a molecule in VASP, after a rough start in RPBE (5 atoms): 50 s on 8 vCPUs (AMD EPYC).", "RPBE single point of a molecule in VASP, after a rough start in RPBE (5 atoms): 18 s on 8 vCPUs (Intel Xeon).", "HSE06-D3(BJ) single point of a molecule in VASP, after a rough start in RPBE (5 atoms): 42 s on 8 vCPUs (AMD EPYC).", "rev-vdW-DF2 single point in VASP, after a rough start in RPBE, 3 runs (96 to 101 atoms): 174 to 292 s each on 16 vCPUs (AMD EPYC).", "RPBE single point in VASP, after a rough start in RPBE, 3 runs (96 to 101 atoms): 210 to 246 s each on 16 vCPUs (AMD EPYC, Intel Xeon).", "HSE06-D3(BJ) single point in VASP, after a rough start in RPBE, 3 runs (96 to 101 atoms): 898 to 2,074 s each on 32 vCPUs (AMD EPYC).", "r²SCAN+rVV10 force constants by finite differences in VASP, 3 runs (96 to 101 atoms): 4,227 to 8,043 s each on 32 vCPUs (AMD EPYC, Intel Xeon).", "r²SCAN+rVV10 force constants by finite differences in VASP (5 atoms): 931 s on 8 vCPUs (AMD EPYC)."]}